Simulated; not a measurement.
{"formula": "Co6GeSi", "space_group": "P4/mmm", "property": "relaxed structure and formation energy", "method": {"name": "r²SCAN", "program": "dft", "known_error": "On magnetic metals in our tests, it missed measured formation enthalpies by 0.08 eV per atom and volumes by 2% on average. Its competing phases and elements may have used one too. Put on one zero, their energies agreed within 0.13 meV per atom in nine of ten, but about one magnetic run in fifty ended in another state."}, "notes": ["The hull is built from a list of measured and predicted phases of these elements, in the same method. Most of those were relaxed by a learned potential and then loosely by DFT, which in a few left the potential's cell as it was.", "In our tests the cohesive energies of 22 transition metals missed by 0.4 eV per atom on average, and a compound carries its elements' errors in proportion.", "The states at the Fermi level are averaged over about 0.1 eV.", "A label such as Co1 counts that element's sites, in the structure's order.", "r²SCAN puts the magnetic metals Cr, Fe and Co too low in energy beside many of their compounds, so one that has been made can seem unstable, most of all where that element is among its competing phases. In our tests, the formation energies of CoSb, Co₂P, Zr₂Co, HfCo₂, FeGe, FeSi and Cr₃Si lay about 0.1 to 0.2 eV per atom above measured ones, but those of Pt's alloys with Cr or Fe (CrPt₃, FePt, FePt₃ and Fe₃Pt) lay about as far below.", "r²SCAN can give a metal moments that are too large, or that the real one lacks, and can choose the wrong order."], "values": {"formation_energy_eV_per_atom": -0.131, "energy_above_hull_meV_per_atom": 15, "cohesive_energy_eV_per_atom": 4.74, "band_gap_eV": 0.0, "states_at_fermi_level_per_eV_per_atom": 0.46, "unenhanced_sommerfeld_coefficient_mJ_per_K2_per_mol_of_atoms": 1.08, "density_g_per_cm3": 8.58, "volume_Å3_per_atom": 10.99, "magnetic_order": "ferromagnetic", "kind_of_order_is_decided_in_this_method": true, "net_moment_μB_per_formula_unit": 8.89, "dimensions_of_bonding": 3, "is_polar": false, "nearest_neighbours_Å": {"Co–Co": 2.4, "Co–Si": 2.4, "Co–Ge": 2.45}, "neighbours": {"Co1": "8 Co at 2.40 Å, 4 Si at 2.79 Å and 2 Ge at 2.82 Å", "Co2": "8 Co at 2.45 Å, 4 Ge at 2.79 Å and 2 Si at 2.82 Å", "Co3": "9 Co (4 at 2.40 to 2.45 and 5 at 2.74 to 2.79 Å), 2 Si at 2.40 Å and 2 Ge at 2.45 Å", "Ge": "14 Co (8 at 2.45, 4 at 2.79 and 2 at 2.82 Å)", "Si": "14 Co (8 at 2.40, 4 at 2.79 and 2 at 2.82 Å)"}, "shortest_distances_of_other_pairs_Å": {"Ge–Ge": 3.95, "Si–Si": 3.95, "Ge–Si": 3.97}, "lowest_mixture_of_other_formulas": [{"formula": "Co3Si", "space_group": "Fm-3m", "share_of_atoms": 0.5, "formation_energy_eV_per_atom": -0.24, "structure_is_by_analogy": true}, {"formula": "CoGe", "space_group": "Pnma", "share_of_atoms": 0.25, "formation_energy_eV_per_atom": -0.104, "structure_is_by_analogy": true}, {"formula": "Co", "share_of_atoms": 0.25}], "energy_above_that_mixture_meV_per_atom": 15}, "structure": {"cell": {"a": 3.951, "c": 5.632}, "sites": [["Co", "1a", 0, 0, 0], ["Co", "1d", 0.5, 0.5, 0.5], ["Co", "4i", 0, 0.5, 0.2435], ["Ge", "1b", 0, 0, 0.5], ["Si", "1c", 0.5, 0.5, 0]], "relaxed_in": "r²SCAN", "before_relaxation": {"source": "a calculated one from the Open Quantum Materials Database", "space_group": "P4/mmm", "cell": {"a": 3.981, "c": 5.636}, "sites": [["Co", "1a", 0, 0, 0], ["Co", "1d", 0.5, 0.5, 0.5], ["Co", "4i", 0, 0.5, 0.2441], ["Ge", "1b", 0, 0, 0.5], ["Si", "1c", 0.5, 0.5, 0]]}}, "notes_on_the_results": {"notes": ["DFT reaches this structure both by itself and after a learned potential has taken the relaxation's first steps. No distortion of lower symmetry was looked for, except any that an order of spins or orbitals brings, so the crystal may be unstable against one.", "The formation energy is relative to ferromagnetic fcc Co (lower in r²SCAN than its usual form), diamond Ge and diamond Si.", "Another structure of this formula, one built by analogy with a form of Ni₆GeSi, in space group P4/mmm too but with its atoms arranged differently, lies 99 meV per atom above the crystal."]}, "run_times": {"relaxation_and_ground_state": ["The learned potential PET-OMat, first guess at the structure, which DFT may not use (8 atoms): 10 s on 4 vCPUs (AMD EPYC).", "r²SCAN single point, 16 runs: from 8 s (8 atoms, 490 k-points, light settings) to 4.6 min (16 atoms, 245 k-points, spin-polarised, light settings) on 4 vCPUs, summing to 13 min.", "r²SCAN single point, 2 runs (16 atoms, spin-polarised, light settings): 19 s (256 k-points) and 28 s (250 k-points) on 16 vCPUs (Intel Xeon).", "r²SCAN relaxation, 4 runs (8 atoms, spin-polarised): from 8 s (150 k-points, 4 steps) to 64 s (490 k-points, 7 steps) on 4 vCPUs, summing to 2.2 min.", "r²SCAN relaxation (16 atoms, 256 k-points, spin-polarised, 6 steps): 15 s on 16 vCPUs (AMD EPYC).", "r²SCAN relaxation (16 atoms, 250 k-points, spin-polarised, 7 steps): 5 s on one H100 GPU.", "r²SCAN single point, 5 runs (spin-polarised, light settings): from 88 s (16 atoms, 256 k-points) to 6.1 min (8 atoms, 490 k-points) on 4 vCPUs, summing to 22 min.", "r²SCAN single point (8 atoms, 490 k-points, spin-polarised, light settings): 59 s on 16 vCPUs (AMD EPYC).", "r²SCAN single point, with its SCF unconverged (8 atoms, 490 k-points, spin-polarised, light settings): 4.1 min on 4 vCPUs (Intel Xeon 6975P-C).", "r²SCAN single point with band energies (8 atoms, 972 k-points, bands at 224 k-points, spin-polarised): 28 s on 4 vCPUs (AMD EPYC 9R45).", "Together these used 3.3 vCPU-hours and 5 s of an H100."]}}